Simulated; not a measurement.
{"formula": "TbFe2B2", "space_group": "I4/mmm", "property": "magnetic moments under pressure", "method": {"name": "r²SCAN, from cells of slightly less and more volume with the shape and atoms relaxed, at 0 K", "program": "our DFT code", "known_error": "In our tests of r²SCAN on three strongly magnetic metals, the net moment's fall with pressure was within 12% of the measured one in two of them, but three times too small in YFe₂, and in 29 crystals whose d ln m/d ln V was 1 or more, another meta-GGA found no magnetic order in half, and typically differed by a factor of two in the rest; none of those tests used our PAW files with 4f in the core."}, "notes": ["The remaining notes are on the crystal's structure and ground state.", "Tb is calculated as trivalent, with its 4f electrons held in the core, so their moment and levels are left out. Its PAW file is pslibrary's, regenerated with an added f projector that was set by agreement with VASP.", "r²SCAN puts the magnetic metals Cr, Fe and Co too low in energy beside many of their compounds, so one that has been made can seem unstable, most of all where that element is among its competing phases.", "r²SCAN can give a metal moments that are too large, or that the real one lacks, and can choose the wrong order."], "caution": "The crystal's structure or ground state is in some doubt; see the notes after the results.", "values": {"log_moment_slope_with_log_volume": 0.15, "hydrostatic_bulk_modulus_GPa": 135}, "structure": {"cell": {"a": 3.488, "c": 9.936}, "sites": [["Tb", "2a", 0, 0, 0], ["Fe", "4d", 0, 0.5, 0.25], ["B", "4e", 0, 0, 0.3602]], "relaxed_in": "r²SCAN", "starting_structure": "a calculated one from the Materials Project"}, "ground_state": {"method": "r²SCAN", "program": "our DFT code", "energy_above_hull_meV_per_atom": 51, "magnetic_order_without_4f_moments": "antiferromagnetic", "kind_of_order_is_decided_in_this_method": false}, "notes_on_the_results": {"notes": ["With 2% less and more volume (steps of 0.02 in ln V), and the shape and atoms relaxed, in the same magnetic order, the pressure changes by +2.80 and −2.61 GPa, which is a bulk modulus of 135 GPa. Each 1% of volume changes a by 0.26% and c by 0.49%.", "The integral of the spin density's size, which is 0.79 μB per atom, changes by −0.22% when squeezed and by +0.38% when stretched, so d ln m/d ln V is 0.15.", "The remaining notes are on the crystal's structure and ground state.", "The magnetic order is undecided, since the lowest states are too close to rank with confidence."]}, "run_times": {"this_property": ["Our DFT code, r²SCAN relaxation in a fixed cell, 5 runs (10 atoms, 726 k-points, spin-polarised): from 15 s (1 step) to 28 s (3 steps) on 16 vCPUs (AMD EPYC), summing to 1.8 min."]}}